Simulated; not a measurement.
{"pair": "Ar–Zr", "atomic_numbers": [18, 40], "series": ["Short-range repulsion between Ar and another atom", "Short-range repulsion between Zr and another atom"], "about": "The energy of two neutral atoms as they're pushed together, over that of the separate atoms in the same method. It sets how an ion scatters and slows in plasma etching, sputtering and implantation. Each value is that of the lowest electronic state found with the nuclei at rest. A real collision can be too fast to stay in that state, and can eject electrons, and in a solid the neighbours change the last few eV.", "method": "All-electron calculations in PySCF, spin-unrestricted, with scalar relativity (spin-free X2C), Gaussian nuclei, density fitting and no spin–orbit coupling. The basis is Dyall's uncontracted all-electron triple-zeta one, to which we added even-tempered diffuse functions, and d and f functions in its gaps. It has no counterpoise correction. Of the functionals, r²SCAN is the main one, and only ωB97M-V has a term for dispersion.", "search": "At each distance r²SCAN searched the spins and the numbers of filled σ, π, δ and φ orbitals, in the like double-zeta basis, with real orbitals and the symmetry C2v. It moved one electron at a time, tried the neighbouring distances' configurations and orbitals, and tried opposite spins on the two atoms. The other methods ranked up to twelve of its configurations within 2 eV of its lowest, in that basis. Its own lowest few and each of theirs were then run in the triple-zeta basis, where each method gives its lowest. They all start from r²SCAN's orbitals, so they can miss a state that it puts higher or lacks, as where Hartree–Fock would part the two spins further, or slide into another of the same symmetry. No solution's stability was tested, so one may be a saddle point, and too high. For each free atom, up to eight within 2 eV were run in every method. A d-block atom was also run from every high-spin filling of its s and d orbitals, and of their hybrids. Under about 100 eV, Hartree–Fock then made a like search of its own for the pair, and gives the lower of its two results. MP2 and CCSD(T) weren't run on that search's states.", "correlated_methods": "CCSD(T) is unrestricted MP2 in the triple-zeta basis, plus the difference between CCSD(T) and MP2 in the double-zeta one, without its highest empty orbitals. For the pair it's the lowest over the configurations that are lowest in r²SCAN, ωB97M-V or MP2. A run with an amplitude over 0.6 has broken down, and isn't counted, for the pair or for an atom. CCSD(T) also needs the same Hartree–Fock determinant in both bases. So under 100 eV it isn't given where a jump in the difference between their MP2 correlation energies suggests otherwise, as at about 0.2% of points. MP2 and CCSD(T) correlate the outer 20 of the 58 electrons, and are given only at distances where a gap still lies between those and the rest. In MP2 tests of four heavy pairs that freeze shallow shells, that raised the repulsion by up to 4% at 20 to 110 eV, and by up to 16% at a few eV.", "formulas": "ZBL, Kr–C and Molière aren't calculations of this pair. They're the general screened Coulomb formulas that simulators of sputtering and implantation use, with the last two on Firsov's screening length, as in SDTrimSP's manual (Mutzke et al., report IPP 2019-02).", "numerical_checks": "A sample of 89 pairs was searched again, about twice as widely. Atoms with open d shells are the hardest to search, and there is one such atom in 39 of those pairs, and two in 14. Of the sample's 1845 distances, the second search was over 0.05 eV lower at 5 (at worst by 0.08 eV, for Mg–La at 2.2 Å, or 4% of its energy of 2.11 eV), and the first at 4 (at worst by 0.12 eV, for Br–Zr at 2 Å, or 7.1% of its energy of -1.67 eV). At 24 test geometries of 12 pairs, a much finer grid, exact integrals on the same density, and dropping fewer nearly dependent functions each moved r²SCAN's repulsion by at most 0.004 eV, and at most 0.7%.", "lab_check": "This sort of pair hasn't been checked against measurements, which we have only for pairs of noble gases. Pairs of noble gases missed our check against 26 curves of 14 pairs, which were fitted to the scattering of fast beams between 1954 and 1974, and mostly come from one review (Leonas, Sov. Phys. Usp. 15, 266 (1973)). At the middles of those curves, from 0.4 to 78 eV, r²SCAN's closest approach is off by a mean 5.4% (the mark was 5%, the signed mean is +3.7% and the worst 13%), CCSD(T)'s by 5.4% and the ZBL formula's by 9.7%. In its changes between pairs, of a mean 0.61 Å, r²SCAN is off by 21% (the mark was a third), with the right sign in 219 of the 222 over 0.1 Å.", "doubts": ["CCSD(T) puts the free Zr atom's configuration that is lowest in r²SCAN 0.7 eV over another. So the two methods' curves end in unlike atoms, and r²SCAN's last few eV are less sure, as are the formulas' errors against them."], "free_atoms_in_r²SCAN": {"Ar": {"spin": 0, "highest_filled_level_eV": -10.71}, "Zr": {"spin": 4, "highest_filled_level_eV": -3.19, "spin_in_other_methods": {"LDA": 2, "ωB97M-V": 2, "Hartree–Fock": 2, "MP2": 2, "CCSD(T)": 2}}}, "energies_eV": [{"distance_Å": 0.25, "r²SCAN": 7844.4, "LDA": 7826.3, "PBE0": 7840.6, "ωB97M-V": 7845.3, "Hartree–Fock": 7853.2, "ZBL": 7830.3, "Kr–C": 7802.8, "Molière": 7759.2}, {"distance_Å": 0.3, "r²SCAN": 5154.3, "LDA": 5138.5, "PBE0": 5151.2, "ωB97M-V": 5155.4, "Hartree–Fock": 5162.9, "ZBL": 5103.0, "Kr–C": 5129.9, "Molière": 5265.9}, {"distance_Å": 0.35, "r²SCAN": 3595.0, "LDA": 3580.2, "PBE0": 3592.5, "ωB97M-V": 3596.4, "Hartree–Fock": 3605.1, "MP2": 3601.7, "CCSD(T)": 3602.7, "ZBL": 3469.3, "Kr–C": 3510.8, "Molière": 3740.9}, {"distance_Å": 0.4, "r²SCAN": 2546.0, "LDA": 2533.8, "PBE0": 2543.8, "ωB97M-V": 2546.7, "Hartree–Fock": 2554.5, "MP2": 2550.6, "CCSD(T)": 2551.5, "ZBL": 2438.0, "Kr–C": 2477.2, "Molière": 2745.2}, {"distance_Å": 0.45, "r²SCAN": 1809.0, "LDA": 1799.2, "PBE0": 1807.3, "ωB97M-V": 1809.6, "Hartree–Fock": 1815.1, "MP2": 1811.4, "CCSD(T)": 1812.2, "ZBL": 1759.5, "Kr–C": 1791.2, "Molière": 2062.6}, {"distance_Å": 0.5, "r²SCAN": 1323.4, "LDA": 1315.1, "PBE0": 1322.2, "ωB97M-V": 1324.2, "Hartree–Fock": 1328.9, "MP2": 1325.1, "CCSD(T)": 1325.9, "ZBL": 1297.9, "Kr–C": 1321.5, "Molière": 1577.0}, {"distance_Å": 0.6, "r²SCAN": 770.2, "LDA": 764.1, "PBE0": 769.7, "ωB97M-V": 771.4, "Hartree–Fock": 775.6, "MP2": 771.7, "CCSD(T)": 772.9, "ZBL": 743.5, "Kr–C": 755.5, "Molière": 956.6}, {"distance_Å": 0.7, "r²SCAN": 481.9, "LDA": 476.5, "PBE0": 481.6, "ωB97M-V": 483.1, "Hartree–Fock": 488.3, "MP2": 483.4, "CCSD(T)": 484.8, "ZBL": 448.7, "Kr–C": 454.6, "Molière": 600.2}, {"distance_Å": 0.8, "r²SCAN": 311.0, "LDA": 306.1, "PBE0": 310.4, "ωB97M-V": 311.8, "Hartree–Fock": 317.0, "MP2": 312.2, "CCSD(T)": 313.4, "ZBL": 281.5, "Kr–C": 284.3, "Molière": 385.3}, {"distance_Å": 0.9, "r²SCAN": 202.0, "LDA": 197.6, "PBE0": 201.6, "ωB97M-V": 202.8, "Hartree–Fock": 207.8, "MP2": 202.7, "CCSD(T)": 204.0, "ZBL": 181.9, "Kr–C": 183.2, "Molière": 251.4}, {"distance_Å": 1.0, "r²SCAN": 132.6, "LDA": 128.3, "PBE0": 132.2, "ωB97M-V": 133.3, "Hartree–Fock": 137.7, "MP2": 132.0, "CCSD(T)": 133.8, "ZBL": 120.5, "Kr–C": 120.7, "Molière": 166.2}, {"distance_Å": 1.1, "r²SCAN": 89.48, "LDA": 86.19, "PBE0": 89.06, "ωB97M-V": 89.98, "Hartree–Fock": 93.76, "MP2": 89.77, "CCSD(T)": 90.78, "ZBL": 81.45, "Kr–C": 81.0, "Molière": 111.0}, {"distance_Å": 1.2, "r²SCAN": 60.94, "LDA": 57.99, "PBE0": 60.67, "ωB97M-V": 61.48, "Hartree–Fock": 65.27, "MP2": 61.27, "CCSD(T)": 62.14, "ZBL": 56.06, "Kr–C": 55.09, "Molière": 74.75}, {"distance_Å": 1.3, "r²SCAN": 41.77, "LDA": 39.15, "PBE0": 41.51, "ωB97M-V": 42.22, "Hartree–Fock": 45.97, "MP2": 41.78, "CCSD(T)": 42.66, "ZBL": 39.22, "Kr–C": 37.87, "Molière": 50.69}, {"distance_Å": 1.4, "r²SCAN": 28.96, "LDA": 26.61, "PBE0": 28.71, "ωB97M-V": 29.32, "Hartree–Fock": 32.64, "MP2": 28.93, "CCSD(T)": 29.71, "ZBL": 27.85, "Kr–C": 26.26, "Molière": 34.58}, {"distance_Å": 1.5, "r²SCAN": 20.19, "LDA": 18.07, "PBE0": 19.94, "ωB97M-V": 20.44, "Hartree–Fock": 23.35, "MP2": 20.2, "CCSD(T)": 20.79, "ZBL": 20.05, "Kr–C": 18.34, "Molière": 23.71}, {"distance_Å": 1.6, "r²SCAN": 14.07, "LDA": 12.22, "PBE0": 13.81, "ωB97M-V": 14.3, "Hartree–Fock": 16.69, "MP2": 14.13, "CCSD(T)": 14.62, "ZBL": 14.61, "Kr–C": 12.88, "Molière": 16.33}, {"distance_Å": 1.8, "r²SCAN": 6.647, "LDA": 5.231, "PBE0": 6.442, "ωB97M-V": 6.766, "Hartree–Fock": 8.461, "MP2": 6.693, "CCSD(T)": 6.988, "ZBL": 8.034, "Kr–C": 6.444, "Molière": 7.834}, {"distance_Å": 2.0, "r²SCAN": 3.103, "LDA": 2.045, "PBE0": 2.954, "ωB97M-V": 3.149, "Hartree–Fock": 4.309, "MP2": 3.166, "CCSD(T)": 3.275, "ZBL": 4.592, "Kr–C": 3.269, "Molière": 3.805}, {"distance_Å": 2.2, "r²SCAN": 1.365, "LDA": 0.675, "PBE0": 1.329, "ωB97M-V": 1.495, "Hartree–Fock": 2.14, "MP2": 1.571, "CCSD(T)": 1.585, "ZBL": 2.709, "Kr–C": 1.677, "Molière": 1.867}, {"distance_Å": 2.4, "r²SCAN": 0.556, "LDA": 0.131, "PBE0": 0.549, "ωB97M-V": 0.726, "Hartree–Fock": 1.092, "MP2": 0.807, "CCSD(T)": 0.82, "ZBL": 1.64, "Kr–C": 0.868, "Molière": 0.924}, {"distance_Å": 2.6, "r²SCAN": 0.209, "LDA": -0.068, "PBE0": 0.223, "ωB97M-V": 0.4, "Hartree–Fock": 0.597, "MP2": 0.478, "CCSD(T)": 0.477, "ZBL": 1.013, "Kr–C": 0.452, "Molière": 0.46}, {"distance_Å": 2.8, "r²SCAN": 0.066, "LDA": -0.111, "PBE0": 0.093, "ωB97M-V": 0.258, "Hartree–Fock": 0.36, "MP2": 0.327, "CCSD(T)": 0.324, "ZBL": 0.635, "Kr–C": 0.237, "Molière": 0.231}, {"distance_Å": 3.0, "r²SCAN": 0.009, "LDA": -0.098, "PBE0": 0.042, "ωB97M-V": 0.184, "Hartree–Fock": 0.24, "MP2": 0.241, "CCSD(T)": 0.242, "ZBL": 0.403, "Kr–C": 0.125, "Molière": 0.116}], "closest_approach": {"about": "The turning point of a head-on collision with that energy in the centre-of-mass frame, by interpolating each method's energies.", "values": [{"energy_eV": 1, "distance_Å": {"r²SCAN": 2.271, "LDA": 2.134, "PBE0": 2.266, "ωB97M-V": 2.308, "Hartree–Fock": 2.428, "MP2": 2.331, "CCSD(T)": 2.336, "ZBL": 2.605, "Kr–C": 2.357, "Molière": 2.377}, "formulas'_errors_in_%_of_r²SCAN's_distance": {"ZBL": 14.7, "Kr–C": 3.8, "Molière": 4.7}, "of_the_methods_but_Hartree–Fock": {"spread_in_%_of_r²SCAN's_distance": 8.9, "against_ZBL": "all stop the atoms closer together"}}, {"energy_eV": 3, "distance_Å": {"r²SCAN": 2.009, "LDA": 1.921, "PBE0": 1.996, "ωB97M-V": 2.013, "Hartree–Fock": 2.103, "MP2": 2.015, "CCSD(T)": 2.024, "ZBL": 2.161, "Kr–C": 2.026, "Molière": 2.067}, "formulas'_errors_in_%_of_r²SCAN's_distance": {"ZBL": 7.6, "Kr–C": 0.8, "Molière": 2.9}, "of_the_methods_but_Hartree–Fock": {"spread_in_%_of_r²SCAN's_distance": 5.1, "against_ZBL": "all stop the atoms closer together"}}, {"energy_eV": 10, "distance_Å": {"r²SCAN": 1.692, "LDA": 1.649, "PBE0": 1.685, "ωB97M-V": 1.696, "Hartree–Fock": 1.751, "MP2": 1.693, "CCSD(T)": 1.704, "ZBL": 1.725, "Kr–C": 1.673, "Molière": 1.733}, "formulas'_errors_in_%_of_r²SCAN's_distance": {"ZBL": 2.0, "Kr–C": -1.1, "Molière": 2.5}, "of_the_methods_but_Hartree–Fock": {"spread_in_%_of_r²SCAN's_distance": 3.2, "against_ZBL": "all stop the atoms closer together"}}, {"energy_eV": 30, "distance_Å": {"r²SCAN": 1.39, "LDA": 1.369, "PBE0": 1.388, "ωB97M-V": 1.394, "Hartree–Fock": 1.425, "MP2": 1.39, "CCSD(T)": 1.397, "ZBL": 1.378, "Kr–C": 1.363, "Molière": 1.437}, "formulas'_errors_in_%_of_r²SCAN's_distance": {"ZBL": -0.9, "Kr–C": -1.9, "Molière": 3.4}, "of_the_methods_but_Hartree–Fock": {"spread_in_%_of_r²SCAN's_distance": 2.0, "against_ZBL": "they disagree on the sign"}}, {"energy_eV": 100, "distance_Å": {"r²SCAN": 1.071, "LDA": 1.062, "PBE0": 1.07, "ωB97M-V": 1.073, "Hartree–Fock": 1.083, "MP2": 1.072, "CCSD(T)": 1.075, "ZBL": 1.047, "Kr–C": 1.047, "Molière": 1.126}, "formulas'_errors_in_%_of_r²SCAN's_distance": {"ZBL": -2.3, "Kr–C": -2.3, "Molière": 5.1}, "of_the_methods_but_Hartree–Fock": {"spread_in_%_of_r²SCAN's_distance": 1.2, "against_ZBL": "all stop the atoms farther apart"}}, {"energy_eV": 300, "distance_Å": {"r²SCAN": 0.808, "LDA": 0.805, "PBE0": 0.808, "ωB97M-V": 0.809, "Hartree–Fock": 0.813, "MP2": 0.809, "CCSD(T)": 0.81, "ZBL": 0.786, "Kr–C": 0.788, "Molière": 0.858}, "formulas'_errors_in_%_of_r²SCAN's_distance": {"ZBL": -2.8, "Kr–C": -2.5, "Molière": 6.2}, "of_the_methods_but_Hartree–Fock": {"spread_in_%_of_r²SCAN's_distance": 0.7, "against_ZBL": "all stop the atoms farther apart"}}, {"energy_eV": 1000, "distance_Å": {"r²SCAN": 0.55, "LDA": 0.548, "PBE0": 0.55, "ωB97M-V": 0.55, "Hartree–Fock": 0.551, "MP2": 0.55, "CCSD(T)": 0.55, "ZBL": 0.545, "Kr–C": 0.549, "Molière": 0.591}, "formulas'_errors_in_%_of_r²SCAN's_distance": {"ZBL": -0.8, "Kr–C": -0.2, "Molière": 7.5}, "of_the_methods_but_Hartree–Fock": {"spread_in_%_of_r²SCAN's_distance": 0.3, "against_ZBL": "all stop the atoms farther apart"}}, {"energy_eV": 3000, "distance_Å": {"r²SCAN": 0.3761, "LDA": 0.3754, "PBE0": 0.376, "ωB97M-V": 0.3761, "Hartree–Fock": 0.3765, "MP2": 0.3764, "CCSD(T)": 0.3765, "ZBL": 0.3701, "Kr–C": 0.3721, "Molière": 0.3852}, "formulas'_errors_in_%_of_r²SCAN's_distance": {"ZBL": -1.6, "Kr–C": -1.1, "Molière": 2.4}, "of_the_methods_but_Hartree–Fock": {"spread_in_%_of_r²SCAN's_distance": 0.3, "against_ZBL": "all stop the atoms farther apart"}}]}, "momentum_transfer_cross_section": {"about": "The classical scattering integral of 1 − cos θ over the impact area, at that energy in the centre-of-mass frame, by our own quadrature. A calculated curve counts only where it's positive, so the pair's attraction is left out. The nuclear stopping is the energy that the moving atom loses to one at rest, integrated over the impact area, and so is that area times half its loss in a head-on collision. It's for the elements' mean masses, and leaves out electronic stopping.", "values": [{"energy_eV": 100, "area_Å²": {"r²SCAN": 4.26, "LDA": 4.19, "PBE0": 4.25, "ωB97M-V": 4.28, "Hartree–Fock": 4.39, "MP2": 4.26, "CCSD(T)": 4.29, "ZBL": 4.08, "Kr–C": 4.07, "Molière": 4.64}, "formulas'_errors_in_%_of_r²SCAN's_area": {"ZBL": -4.4, "Kr–C": -4.6, "Molière": 8.9}, "nuclear_stopping": {"Ar on Zr": {"energy_in_the_laboratory_eV": 144, "eV_Å²": {"r²SCAN": 260.0, "ZBL": 248.0}}, "Zr on Ar": {"energy_in_the_laboratory_eV": 328, "eV_Å²": {"r²SCAN": 593.0, "ZBL": 567.0}}}}, {"energy_eV": 300, "area_Å²": {"r²SCAN": 2.51, "LDA": 2.48, "PBE0": 2.51, "ωB97M-V": 2.51, "Hartree–Fock": 2.55, "MP2": 2.51, "CCSD(T)": 2.52, "ZBL": 2.37, "Kr–C": 2.39, "Molière": 2.81}, "formulas'_errors_in_%_of_r²SCAN's_area": {"ZBL": -5.5, "Kr–C": -5.0, "Molière": 11.9}, "nuclear_stopping": {"Ar on Zr": {"energy_in_the_laboratory_eV": 431, "eV_Å²": {"r²SCAN": 459.0, "ZBL": 433.0}}, "Zr on Ar": {"energy_in_the_laboratory_eV": 985, "eV_Å²": {"r²SCAN": 1050.0, "ZBL": 989.0}}}}, {"energy_eV": 1000, "area_Å²": {"r²SCAN": 1.24, "LDA": 1.23, "PBE0": 1.24, "ωB97M-V": 1.24, "Hartree–Fock": 1.24, "MP2": 1.24, "CCSD(T)": 1.24, "ZBL": 1.19, "Kr–C": 1.21, "Molière": 1.42}, "formulas'_errors_in_%_of_r²SCAN's_area": {"ZBL": -3.5, "Kr–C": -2.5, "Molière": 15.1}, "nuclear_stopping": {"Ar on Zr": {"energy_in_the_laboratory_eV": 1438, "eV_Å²": {"r²SCAN": 753.0, "ZBL": 727.0}}, "Zr on Ar": {"energy_in_the_laboratory_eV": 3284, "eV_Å²": {"r²SCAN": 1720.0, "ZBL": 1660.0}}}}, {"energy_eV": 3000, "area_Å²": {"r²SCAN": 0.591, "LDA": 0.589, "PBE0": 0.591, "ωB97M-V": 0.591, "Hartree–Fock": 0.592, "MP2": 0.592, "CCSD(T)": 0.592, "ZBL": 0.577, "Kr–C": 0.585, "Molière": 0.655}, "formulas'_errors_in_%_of_r²SCAN's_area": {"ZBL": -2.3, "Kr–C": -1.1, "Molière": 10.8}, "nuclear_stopping": {"Ar on Zr": {"energy_in_the_laboratory_eV": 4314, "eV_Å²": {"r²SCAN": 1080.0, "ZBL": 1060.0}}, "Zr on Ar": {"energy_in_the_laboratory_eV": 9851, "eV_Å²": {"r²SCAN": 2470.0, "ZBL": 2410.0}}}}]}, "electronic_states": {"about": "In r²SCAN. The screening is the energy as a share of the bare nuclei's repulsion. The spin is the excess of electrons with one spin over those with the other, or 2S. Where S² is well over S(S + 1), the determinant mixes several spin states, and its spin needn't be the true ground state's. Other methods' spins are given where their lowest configuration's differs. A dipole is positive if the second atom's end is. The next configuration's energy is over the lowest's, and is given only where one that was run lies within 1 eV. It has to differ in its numbers of σ, π, δ or φ electrons, or of doubly filled orbitals.", "values": [{"distance_Å": 0.25, "screening": 0.189, "electrons": "24 σ, 26 π, 8 δ", "spin": 2, "S²": 2.06, "highest_filled_level_eV": -4.79, "dipole_D": 1.86, "starts_tried": 17}, {"distance_Å": 0.3, "screening": 0.149, "electrons": "24 σ, 26 π, 8 δ", "spin": 2, "S²": 2.09, "highest_filled_level_eV": -4.35, "dipole_D": 1.71, "next_configuration_eV": 0.88, "starts_tried": 18}, {"distance_Å": 0.35, "screening": 0.121, "electrons": "24 σ, 26 π, 8 δ", "spin": 2, "S²": 2.39, "highest_filled_level_eV": -3.93, "dipole_D": 0.99, "next_configuration_eV": 0.09, "starts_tried": 19}, {"distance_Å": 0.4, "screening": 0.0982, "electrons": "26 σ, 24 π, 8 δ", "spin": 0, "S²": 0.0, "highest_filled_level_eV": -3.66, "dipole_D": -1.37, "spin_in_other_methods": {"Hartree–Fock": 2}, "next_configuration_eV": 0.55, "starts_tried": 9}, {"distance_Å": 0.45, "screening": 0.0785, "electrons": "26 σ, 24 π, 8 δ", "spin": 0, "S²": 0.0, "highest_filled_level_eV": -3.56, "dipole_D": -1.53, "spin_in_other_methods": {"Hartree–Fock": 2}, "next_configuration_eV": 0.6, "starts_tried": 9}, {"distance_Å": 0.5, "screening": 0.0638, "electrons": "26 σ, 24 π, 8 δ", "spin": 0, "S²": 0.0, "highest_filled_level_eV": -3.59, "dipole_D": -1.52, "spin_in_other_methods": {"Hartree–Fock": 2}, "next_configuration_eV": 0.49, "starts_tried": 9}, {"distance_Å": 0.6, "screening": 0.0446, "electrons": "25 σ, 25 π, 8 δ", "spin": 2, "S²": 2.0, "highest_filled_level_eV": -3.57, "dipole_D": -0.29, "next_configuration_eV": 0.59, "starts_tried": 12}, {"distance_Å": 0.7, "screening": 0.0325, "electrons": "24 σ, 26 π, 8 δ", "spin": 2, "S²": 2.0, "highest_filled_level_eV": -3.62, "dipole_D": 1.9, "next_configuration_eV": 0.77, "starts_tried": 11}, {"distance_Å": 0.8, "screening": 0.024, "electrons": "24 σ, 26 π, 8 δ", "spin": 2, "S²": 2.01, "highest_filled_level_eV": -3.78, "dipole_D": 1.93, "next_configuration_eV": 0.9, "starts_tried": 13}, {"distance_Å": 0.9, "screening": 0.0175, "electrons": "25 σ, 25 π, 8 δ", "spin": 2, "S²": 2.01, "highest_filled_level_eV": -3.87, "dipole_D": 1.08, "spin_in_other_methods": {"Hartree–Fock": 4, "MP2": 0}, "next_configuration_eV": 0.33, "starts_tried": 21}, {"distance_Å": 1.0, "screening": 0.0128, "electrons": "26 σ, 25 π, 7 δ", "spin": 2, "S²": 2.0, "highest_filled_level_eV": -3.7, "dipole_D": 1.1, "spin_in_other_methods": {"LDA": 0, "PBE0": 0, "ωB97M-V": 0, "Hartree–Fock": 4, "MP2": 0, "CCSD(T)": 0}, "next_configuration_eV": 0.01, "starts_tried": 24}, {"distance_Å": 1.1, "screening": 0.00949, "electrons": "27 σ, 25 π, 6 δ", "spin": 4, "S²": 6.01, "highest_filled_level_eV": -3.89, "dipole_D": -0.49, "spin_in_other_methods": {"Hartree–Fock": 6}, "next_configuration_eV": 0.01, "starts_tried": 26}, {"distance_Å": 1.2, "screening": 0.00705, "electrons": "28 σ, 24 π, 6 δ", "spin": 0, "S²": 1.0, "highest_filled_level_eV": -3.83, "dipole_D": -0.54, "spin_in_other_methods": {"LDA": 2, "PBE0": 2, "ωB97M-V": 2, "Hartree–Fock": 4, "CCSD(T)": 2}, "next_configuration_eV": 0.27, "starts_tried": 27}, {"distance_Å": 1.3, "screening": 0.00524, "electrons": "28 σ, 24 π, 6 δ", "spin": 0, "S²": 1.01, "highest_filled_level_eV": -3.37, "dipole_D": 0.11, "spin_in_other_methods": {"LDA": 2, "PBE0": 2, "ωB97M-V": 2, "Hartree–Fock": 2, "MP2": 2, "CCSD(T)": 2}, "next_configuration_eV": 0.5, "starts_tried": 19}, {"distance_Å": 1.4, "screening": 0.00391, "electrons": "28 σ, 24 π, 6 δ", "spin": 0, "S²": 1.01, "highest_filled_level_eV": -3.05, "dipole_D": 0.29, "spin_in_other_methods": {"LDA": 2, "PBE0": 2, "ωB97M-V": 2, "Hartree–Fock": 2, "MP2": 2, "CCSD(T)": 2}, "next_configuration_eV": 0.3, "starts_tried": 18}, {"distance_Å": 1.5, "screening": 0.00292, "electrons": "28 σ, 24 π, 6 δ", "spin": 0, "S²": 1.01, "highest_filled_level_eV": -2.91, "dipole_D": 0.21, "spin_in_other_methods": {"LDA": 2, "PBE0": 2, "ωB97M-V": 2, "Hartree–Fock": 2, "MP2": 2, "CCSD(T)": 2}, "next_configuration_eV": 0.13, "starts_tried": 20}, {"distance_Å": 1.6, "screening": 0.00217, "electrons": "28 σ, 25 π, 5 δ", "spin": 2, "S²": 2.36, "highest_filled_level_eV": -3.02, "dipole_D": -0.68, "next_configuration_eV": 0.03, "starts_tried": 22}, {"distance_Å": 1.8, "screening": 0.00115, "electrons": "28 σ, 25 π, 5 δ", "spin": 2, "S²": 2.41, "highest_filled_level_eV": -3.13, "dipole_D": -1.32, "next_configuration_eV": 0.27, "starts_tried": 23}, {"distance_Å": 2.0, "screening": 0.000599, "electrons": "28 σ, 25 π, 5 δ", "spin": 2, "S²": 2.47, "highest_filled_level_eV": -3.26, "dipole_D": -1.81, "next_configuration_eV": 0.06, "starts_tried": 24}, {"distance_Å": 2.2, "screening": 0.00029, "electrons": "27 σ, 26 π, 5 δ", "spin": 4, "S²": 6.0, "highest_filled_level_eV": -2.7, "dipole_D": -2.17, "spin_in_other_methods": {"LDA": 2, "ωB97M-V": 2, "MP2": 2, "CCSD(T)": 2}, "next_configuration_eV": 0.13, "starts_tried": 22}, {"distance_Å": 2.4, "screening": 0.000129, "electrons": "27 σ, 26 π, 5 δ", "spin": 4, "S²": 6.0, "highest_filled_level_eV": -2.82, "dipole_D": -2.02, "spin_in_other_methods": {"LDA": 2, "ωB97M-V": 2, "MP2": 2, "CCSD(T)": 2}, "next_configuration_eV": 0.25, "starts_tried": 20}, {"distance_Å": 2.6, "screening": 5.24e-05, "electrons": "27 σ, 26 π, 5 δ", "spin": 4, "S²": 6.0, "highest_filled_level_eV": -2.93, "dipole_D": -1.79, "spin_in_other_methods": {"ωB97M-V": 2, "MP2": 2, "CCSD(T)": 2}, "next_configuration_eV": 0.23, "starts_tried": 23}, {"distance_Å": 2.8, "screening": 1.79e-05, "electrons": "27 σ, 26 π, 5 δ", "spin": 4, "S²": 6.0, "highest_filled_level_eV": -3.02, "dipole_D": -1.5, "spin_in_other_methods": {"ωB97M-V": 2, "MP2": 2, "CCSD(T)": 2}, "next_configuration_eV": 0.19, "starts_tried": 22}, {"distance_Å": 3.0, "screening": 2.62e-06, "electrons": "27 σ, 26 π, 5 δ", "spin": 4, "S²": 6.0, "highest_filled_level_eV": -3.08, "dipole_D": -1.2, "spin_in_other_methods": {"ωB97M-V": 2, "MP2": 2, "CCSD(T)": 2}, "next_configuration_eV": 0.15, "starts_tried": 22}]}, "convergence_with_the_basis": [{"distance_Å": 0.4, "r²SCAN_eV": {"double_zeta": 2560.7, "triple_zeta": 2546.0, "quadruple_zeta": 2544.0}, "triple_over_quadruple_in_%": 0.1}, {"distance_Å": 0.8, "r²SCAN_eV": {"double_zeta": 314.4, "triple_zeta": 311.0, "quadruple_zeta": 310.2}, "triple_over_quadruple_in_%": 0.3}, {"distance_Å": 1.4, "r²SCAN_eV": {"double_zeta": 29.66, "triple_zeta": 28.96, "quadruple_zeta": 28.81}, "triple_over_quadruple_in_%": 0.5}, {"distance_Å": 2.0, "r²SCAN_eV": {"double_zeta": 3.171, "triple_zeta": 3.103, "quadruple_zeta": 3.081}, "triple_over_quadruple_in_%": 0.7}], "against_VASP": {"about": "How close VASP's PAW files can come. These are other runs than those above: r²SCAN without spin and with Fermi smearing of 0.3 eV, for the pair and its atoms, so that both codes treat spin and occupations alike. The values are free energies. VASP had its PBE-made files, a cubic box of 11 Å and the stated cutoff. Its error is against PySCF with all electrons, and includes those of its frozen cores, its overlapping spheres, its cutoff and its box, and that of PySCF's basis. The box's reached 3.5% in tests with Cs, at 3 eV. VASP's error is given as a percentage only where the all-electron repulsion is over 3 eV. A null is a run that didn't converge or finish, as VASP's may not where its spheres overlap far.", "values": [{"distance_Å": 0.9, "all_electrons_eV": 201.2, "VASP_eV": {"Ar and Zr_sv at 400 eV": 166.5, "Ar_GW and Zr_sv_GW at 900 eV": 202.9}, "error_in_%": {"Ar and Zr_sv at 400 eV": -17.3, "Ar_GW and Zr_sv_GW at 900 eV": 0.8}}, {"distance_Å": 1.0, "all_electrons_eV": 131.5, "VASP_eV": {"Ar and Zr_sv at 400 eV": 118.5, "Ar_GW and Zr_sv_GW at 900 eV": 134.1}, "error_in_%": {"Ar and Zr_sv at 400 eV": -9.8, "Ar_GW and Zr_sv_GW at 900 eV": 2.0}}, {"distance_Å": 1.1, "all_electrons_eV": 88.62, "VASP_eV": {"Ar and Zr_sv at 400 eV": 84.2, "Ar_GW and Zr_sv_GW at 900 eV": 90.39}, "error_in_%": {"Ar and Zr_sv at 400 eV": -5.0, "Ar_GW and Zr_sv_GW at 900 eV": 2.0}}, {"distance_Å": 1.2, "all_electrons_eV": 60.34, "VASP_eV": {"Ar and Zr_sv at 400 eV": 59.33, "Ar_GW and Zr_sv_GW at 900 eV": 61.23}, "error_in_%": {"Ar and Zr_sv at 400 eV": -1.7, "Ar_GW and Zr_sv_GW at 900 eV": 1.5}}, {"distance_Å": 1.3, "all_electrons_eV": 41.14, "VASP_eV": {"Ar and Zr_sv at 400 eV": 41.33, "Ar_GW and Zr_sv_GW at 900 eV": 41.45}, "error_in_%": {"Ar and Zr_sv at 400 eV": 0.5, "Ar_GW and Zr_sv_GW at 900 eV": 0.8}}, {"distance_Å": 1.4, "all_electrons_eV": 28.26, "VASP_eV": {"Ar and Zr_sv at 400 eV": 28.47, "Ar_GW and Zr_sv_GW at 900 eV": 28.32}, "error_in_%": {"Ar and Zr_sv at 400 eV": 0.8, "Ar_GW and Zr_sv_GW at 900 eV": 0.2}}, {"distance_Å": 1.5, "all_electrons_eV": 19.42, "VASP_eV": {"Ar and Zr_sv at 400 eV": 19.46, "Ar_GW and Zr_sv_GW at 900 eV": 19.41}, "error_in_%": {"Ar and Zr_sv at 400 eV": 0.2, "Ar_GW and Zr_sv_GW at 900 eV": -0.1}}, {"distance_Å": 1.6, "all_electrons_eV": 13.28, "VASP_eV": {"Ar and Zr_sv at 400 eV": 13.25, "Ar_GW and Zr_sv_GW at 900 eV": 13.25}, "error_in_%": {"Ar and Zr_sv at 400 eV": -0.2, "Ar_GW and Zr_sv_GW at 900 eV": -0.3}}, {"distance_Å": 1.8, "all_electrons_eV": 6.044, "VASP_eV": {"Ar and Zr_sv at 400 eV": 6.039, "Ar_GW and Zr_sv_GW at 900 eV": 6.005}, "error_in_%": {"Ar and Zr_sv at 400 eV": -0.1, "Ar_GW and Zr_sv_GW at 900 eV": -0.6}}, {"distance_Å": 2.0, "all_electrons_eV": 2.636, "VASP_eV": {"Ar and Zr_sv at 400 eV": 2.643, "Ar_GW and Zr_sv_GW at 900 eV": 2.611}}, {"distance_Å": 2.2, "all_electrons_eV": 1.122, "VASP_eV": {"Ar and Zr_sv at 400 eV": 1.123, "Ar_GW and Zr_sv_GW at 900 eV": 1.105}}]}, "run_times": ["a free atom's levels in PySCF, in r²SCAN and then Hartree–Fock, to choose its frozen core, 2 runs (1 atoms): 3 to 7 s each on 16 vCPUs (AMD EPYC).", "all-electron runs of a free atom in PySCF: a search of its configurations in r²SCAN, and then LDA, PBE0, ωB97M-V, Hartree–Fock, MP2 and CCSD(T), 2 runs (1 atoms): 6 to 171 s each on 16 vCPUs (Intel Xeon).", "all-electron runs of the pair at each distance in PySCF: a search of its configurations in r²SCAN, and then LDA, PBE0, ωB97M-V, Hartree–Fock, MP2 and CCSD(T) (2 atoms): 3,241 s on 32 vCPUs (AMD EPYC).", "a search of the pair's configurations, in all-electron Hartree–Fock in PySCF (2 atoms): 1,623 s on 16 vCPUs (AMD EPYC).", "all-electron runs of a free atom in PySCF, from each high-spin filling of its s and d orbitals: r²SCAN, LDA, PBE0, ωB97M-V, Hartree–Fock, MP2 and CCSD(T) (1 atoms): 260 s on 16 vCPUs (AMD EPYC).", "all-electron r²SCAN single points without spin in PySCF, of the pair and its atoms (2 atoms): 87 s on 16 vCPUs (AMD EPYC)."]}